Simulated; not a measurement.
{"formula": "ScAsS3", "space_group": "Pnma", "property": "point defect", "of": {"defect": "As on S's site", "site": ["S", "4c", 0.304, 0.25, 0.2062]}, "method": {"name": "HSE06 supercell at one k-point, with the atoms held where r²SCAN+rVV10 left them after a search in PBEsol, and corrected for its size", "program": "VASP 6.6.1, with our DFT code for the band gap and the permittivities, and pydefect 0.10.1 for the correction"}, "notes": ["Only the nearest neighbours are listed, so longer bonds may be left out."], "caution": "Some of these results are doubtful; see the notes after them.", "structure": {"cell": {"a": 9.532, "b": 3.614, "c": 12.889}, "sites": [["Sc", "4c", 0.1503, 0.25, 0.0364], ["As", "4c", 0.0607, 0.25, 0.639], ["S", "4c", 0.1624, 0.25, 0.478], ["S", "4c", 0.304, 0.25, 0.2062], ["S", "4c", 0.4926, 0.25, 0.6183]], "relaxed_in": "r²SCAN+rVV10", "starting_structure": "a calculated one from the Alexandria database"}, "values": {"host_band_gap_eV": 1.59, "stable_charges": [1, 0, -1], "transition_levels": [{"charges": "+1/0", "above_valence_band_eV": 0.8, "below_conduction_band_eV": 0.79}, {"charges": "0/-1", "above_valence_band_eV": 1.04, "below_conduction_band_eV": 0.55}]}, "ground_state": {"method": "r²SCAN+rVV10", "program": "our DFT code", "energy_above_hull_meV_per_atom": 48, "magnetic_order": "none"}, "notes_on_the_results": {"notes": ["Charges from +1 to −1 were calculated, in a supercell of 60 atoms whose images lie 9.5 Å apart. There, at one mean-value k-point, away from Γ, VASP relaxed eleven defect structures with PBEsol, and then, with r²SCAN+rVV10, the best at each charge that the defect held. A relaxation stops, often at its first step in the second functional, once it is predicted to gain under 4 meV more in the first or 8 meV in the second, and that gain is counted. One that runs out of steps may have up to 50 meV left. The size correction (after Kumagai and Oba) uses a static permittivity of 14 to 21 by axis. Of three sites it is on the one that is lowest at a charge of −1, by 0.14 and 1.18 eV in PBEsol. Its other charges were started only there, and on another site its levels may differ.", "VASP then ran HSE06 on three of the defect's structures and on the perfect cell, with the atoms held. Those are the states that were stable in r²SCAN or might become so, and the hybrid hasn't tested any other charge. The valence-band top is the perfect cell's highest level, moved by r²SCAN's step from its k-point to the true top, and the gap of 1.6 eV is HSE06's by our DFT code.", "As the Fermi level rises through the gap, the defect's charge goes from +1 to 0, then −1. (+1/0) lies 0.80 eV above the valence-band top and 0.79 eV below the conduction-band bottom. (0/−1) lies 1.04 eV above the valence-band top and 0.55 eV below the conduction-band bottom.", "Counting from the valence-band top, the study from r²SCAN+rVV10's energies, in the same gap, has (+1/0) at 0.68 eV; (0/−1) at 1.04 eV.", "At a charge of −1, it has 2 As at 2.49 Å and 1 Sc at 2.68 Å, where S had 2 As at 2.38 Å and 1 Sc at 2.63 Å, and lies 0.4 Å off the site. At a charge of 0, with one unpaired electron and 58% of the atoms' spin on one As, it has 2 As at 2.53 Å and 1 Sc at 2.94 Å, where S had 2 As at 2.38 Å and 1 Sc at 2.63 Å, and lies 0.3 Å off the site. At a charge of +1, it has 1 S at 2.36 Å and 2 As at 2.51 to 2.85 Å, where S had 2 As at 2.38 Å and 1 Sc at 2.63 Å (of which 1 Sc is now 2.97 Å away), and lies 0.8 Å off the site.", "The remaining notes are on the crystal's structure and ground state.", "At its size, the gap in r²SCAN+rVV10 is typically 20 to 40% too narrow, by our tests, and can be under half the real one."], "on_the_method": {"known_error": "This sort of defect wasn't checked systematically, but donors' levels deeper than 0.1 eV were 0.3 eV from measured ones on average, and anion vacancies' 0.5 eV."}}, "run_times": {"this_property": ["Our DFT code, r²SCAN single point, 2 runs (20 atoms): 14 s (20 k-points) and 29 s (84 k-points) on 4 vCPUs (AMD EPYC).", "Our DFT code, r²SCAN single point with band energies (20 atoms, 20 k-points, bands at 66 k-points): 11 s on 16 vCPUs (AMD EPYC).", "Our DFT code, r²SCAN single point with band energies, 5 runs (20 atoms): from 13 s (20 k-points, bands at 5 k-points) to 19 s (20 k-points, bands at 14 k-points) on 4 vCPUs (AMD EPYC), summing to 83 s.", "Our DFT code, HSE06 single point with band energies (20 atoms, 48 k-points, bands at 2 k-points): 2.0 min on 32 vCPUs (AMD EPYC).", "Our DFT code, r²SCAN DFPT Γ-point phonons, permittivity and Born charges with their ground state (20 atoms, 60 k-points, further k-points of its own for the field's response): 2.6 min on 16 vCPUs (AMD EPYC).", "pydefect, finite-size charge corrections, 12 runs: 2 to 3 s each on 4 vCPUs, summing to 30 s.", "Its runs, timed or not, include those on the perfect crystal, and the semilocal search for the defect's structures."]}}